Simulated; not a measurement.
{"formula": "C12H14Cl4CuF2N2", "space_group": "P2_1/c", "property": "electric field gradients and quadrupole couplings", "method": {"name": "r²SCAN+rVV10", "program": "dft", "known_error": "In our tests on 74 crystals, none a known magnet or with a U, 83 quadrupole couplings lay typically 10% from the measured ones, but small ones can be far off, and in four salts with nearly degenerate d orbitals Fe's Mössbauer splittings were mostly 1.6 to 3 times too large."}, "notes": ["The gradients are for atoms at rest. Vzz is the tensor's principal value of largest size. A coupling is the size of eQVzz/h, for the isotope's tabulated quadrupole moment Q (Stone, IAEA, INDC(NDS)-0833, 2021). A site's number counts its element's sites in the structure's order.", "The gradients are those of the magnetic state, whose order, uneven filling of the orbitals or slight distortion can give a site a gradient or an asymmetry that the structure's symmetry forbids. Where it makes a site's atoms differ, the largest is given. An NQR line leaves out the hyperfine field of that order, which would split it.", "Our tests had no ²H, and no ¹⁴N in a molecule. Where water or a CH₃, NH₃ or NH₄ group turns, a measured coupling is an average, and can be far smaller.", "The remaining notes are on the crystal's structure and ground state.", "r²SCAN binds monovalent Cu in halides too weakly against divalent Cu and the metal, by 0.3 to 0.5 eV for each Cu atom in our tests against measurement. So it makes the real CuCl, CuBr and CuI unstable, and halides with less Cu too stable.", "Without a U, the gap in r²SCAN+rVV10 of a compound with moments on an open d shell can be several times too narrow.", "r²SCAN+rVV10 can choose the wrong magnetic order, or give one to a crystal that really has none."], "caution": "Some of these results are doubtful; see the notes after them.", "values": {"sites": {"N": {"Vzz_1e21_V_per_m2": 2.46, "asymmetry": 0.14, "isotope": "14N", "quadrupole_coupling_size_MHz": 1.21, "highest_NQR_line_MHz": 0.954}, "H1": {"Vzz_1e21_V_per_m2": 2.65, "asymmetry": 0.05, "isotope": "2H", "quadrupole_coupling_size_MHz": 0.183, "highest_NQR_line_MHz": 0.14}, "H2": {"Vzz_1e21_V_per_m2": 2.74, "asymmetry": 0.04, "isotope": "2H", "quadrupole_coupling_size_MHz": 0.189, "highest_NQR_line_MHz": 0.144}, "H3": {"Vzz_1e21_V_per_m2": 2.66, "asymmetry": 0.03, "isotope": "2H", "quadrupole_coupling_size_MHz": 0.184, "highest_NQR_line_MHz": 0.139}, "H4": {"Vzz_1e21_V_per_m2": 2.87, "asymmetry": 0.09, "isotope": "2H", "quadrupole_coupling_size_MHz": 0.198, "highest_NQR_line_MHz": 0.153}, "H5": {"Vzz_1e21_V_per_m2": 2.85, "asymmetry": 0.08, "isotope": "2H", "quadrupole_coupling_size_MHz": 0.197, "highest_NQR_line_MHz": 0.152}, "H6": {"Vzz_1e21_V_per_m2": 2.9, "asymmetry": 0.07, "isotope": "2H", "quadrupole_coupling_size_MHz": 0.2, "highest_NQR_line_MHz": 0.154}, "H7": {"Vzz_1e21_V_per_m2": 2.93, "asymmetry": 0.07, "isotope": "2H", "quadrupole_coupling_size_MHz": 0.202, "highest_NQR_line_MHz": 0.155}, "Cu": {"Vzz_1e21_V_per_m2": -10.6, "asymmetry": 0.06, "Vzz_axis": "at 90° to its shortest bond (to Cl)", "isotope": "63Cu", "quadrupole_coupling_size_MHz": 56.2, "highest_NQR_line_MHz": 28.1}, "C1": {"Vzz_1e21_V_per_m2": -2.88, "asymmetry": 0.77}, "C2": {"Vzz_1e21_V_per_m2": 2.99, "asymmetry": 0.16}, "C3": {"Vzz_1e21_V_per_m2": 2.91, "asymmetry": 0.15}, "C4": {"Vzz_1e21_V_per_m2": 2.26, "asymmetry": 0.17}, "C5": {"Vzz_1e21_V_per_m2": 2.28, "asymmetry": 0.17}, "C6": {"Vzz_1e21_V_per_m2": -4.41, "asymmetry": 0.83}, "Cl1": {"Vzz_1e21_V_per_m2": 13.0, "asymmetry": 0.28, "isotope": "35Cl", "quadrupole_coupling_size_MHz": 25.8, "highest_NQR_line_MHz": 13.0}, "Cl2": {"Vzz_1e21_V_per_m2": 10.7, "asymmetry": 0.33, "isotope": "35Cl", "quadrupole_coupling_size_MHz": 21.1, "highest_NQR_line_MHz": 10.7}, "F": {"Vzz_1e21_V_per_m2": 27.4, "asymmetry": 0.18}}}, "structure": {"cell": {"a": 15.082, "b": 7.229, "c": 7.019, "beta": 97.5}, "sites": [["N", "4e", 0.1493, 0.0263, 0.523], ["H", "4e", 0.1108, 0.5611, 0.0958], ["H", "4e", 0.1344, 0.003, 0.3766], ["H", "4e", 0.1299, 0.1617, 0.5451], ["H", "4e", 0.227, 0.7009, 0.2947], ["H", "4e", 0.279, 0.2147, 0.3882], ["H", "4e", 0.3897, 0.7127, 0.4203], ["H", "4e", 0.4416, 0.2026, 0.5131], ["Cu", "2a", 0, 0, 0], ["C", "4e", 0.2448, 0.0079, 0.5866], ["C", "4e", 0.2744, 0.6144, 0.2332], ["C", "4e", 0.3036, 0.121, 0.5034], ["C", "4e", 0.3649, 0.6209, 0.3035], ["C", "4e", 0.3941, 0.1149, 0.5725], ["C", "4e", 0.4223, 0.504, 0.2228], ["Cl", "4e", 0.0208, 0.71, 0.2632], ["Cl", "4e", 0.152, 0.0388, 0.0665], ["F", "4e", 0.5101, 0.5045, 0.2938]], "relaxed_in": "r²SCAN+rVV10", "starting_structure": "a measured one from the Crystallography Open Database"}, "ground_state": {"method": "r²SCAN+rVV10", "program": "dft", "energy_above_hull_meV_per_atom": 167, "magnetic_order": "ferromagnetic", "kind_of_order_is_decided_in_this_method": false}, "notes_on_the_results": {"notes": ["Among the atoms of Cu, Vzz lies along 2 different directions.", "By Löwdin's projections, Cu's d orbitals hold 9.43 electrons, and dxy + dx²−y² − (dxz + dyz)/2 − dz² is −0.46, with z along the axis of Vzz. These counts move charge from anions to cations, so they compare only between sites with like neighbours, and to about 0.03 electron. A positive imbalance makes Vzz more positive, but uneven p orbitals, which aren't counted, often outweigh it.", "Where the asymmetry is near 1, Vzz's sign and axis say little.", "The remaining notes are on the crystal's structure and ground state.", "Its volume ends 6% smaller than in the measured structure from which it began. The calculation leaves out thermal and zero-point expansion.", "The magnetic order is undecided, since the lowest states are too close to rank with confidence."]}, "run_times": {"this_property": ["r²SCAN+rVV10 single point with electric field gradients (70 atoms, 60 k-points, spin-polarised): 82 s on 16 vCPUs (AMD EPYC).", "r²SCAN+rVV10 single point (70 atoms, 60 k-points, spin-polarised): 2.3 min on 16 vCPUs (AMD EPYC).", "Together these used 59 vCPU-minutes."]}}